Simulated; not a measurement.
{"formula": "CaCeFeN3", "space_group": "P2_1/m", "property": "refractive index and optical absorption", "method": {"name": "r²SCAN by independent particles, moved to HSE06's gap, without excitons, local fields, phonons or spin–orbit coupling", "program": "dft", "known_error": "We have no test on magnets, and in our tests on 54 other crystals with direct gaps over 1.2 eV, it missed the refractive index measured below the gap by 3% on average."}, "notes": ["HSE06 can open a false gap in a magnetic chalcogenide, pnictide or intermetallic compound of V, Cr, Fe, Co or Ni that is really a metal, or make a real gap far too wide: in one of our tests three times the measured one.", "The onsets share the error of HSE06's gap. In our tests on 44 magnetic insulators of 3d metals, HSE06 missed the measured gap, mostly an edge of absorption, by 0.7 eV on average, and was usually too wide.", "The remaining notes are on the crystal's structure and ground state.", "r²SCAN can choose the wrong magnetic order, or give one to a crystal that really has none."], "caution": "Some of these results are doubtful; see the notes after them.", "values": {"refractive_index_at_long_wavelengths": 3.13, "electronic_permittivity": 9.8, "refractive_index_at_589_nm": 2.97, "refractive_index_at_589_nm_by_polarisation": {"at 33° from c": 2.61, "at 24° from b": 3.09, "at 44° from a": 3.22}, "birefringence_at_long_wavelengths": 0.983, "birefringence_at_589_nm": 0.606, "abbe_number": null, "onset_of_direct_absorption_at_1_per_μm_eV": 1.11, "onset_above_band_gap_eV": 0.05, "onset_of_direct_absorption_at_10_per_μm_eV": 1.39, "direct_absorption_at_589_nm_per_μm": 18, "efficiency_of_an_ideal_solar_cell_0.5_μm_thick_by_direct_absorption_percent": 29.4}, "structure": {"cell": {"a": 7.052, "b": 3.479, "c": 7.595, "beta": 95.51}, "sites": [["Ca", "2e", 0.1515, 0.25, 0.1639], ["Ce", "2e", 0.6319, 0.25, 0.1751], ["Fe", "2e", 0.0788, 0.25, 0.5939], ["N", "2e", 0.1222, 0.25, 0.8404], ["N", "2e", 0.5911, 0.25, 0.8726], ["N", "2e", 0.8333, 0.25, 0.4745]], "relaxed_in": "r²SCAN", "starting_structure": "a calculated one from the Alexandria database"}, "ground_state": {"method": "r²SCAN", "program": "dft", "energy_above_hull_meV_per_atom": 97, "magnetic_order": "antiferromagnetic"}, "notes_on_the_results": {"notes": ["Every transition is moved up by 0.71 eV, which makes the least direct gap 1.09 eV, as in HSE06. The band gap in HSE06 is 1.06 eV, and without phonons nothing is absorbed between the two.", "The transition across r²SCAN's least direct gap is forbidden or nearly so: its Kane energy 2|p|²/m is under 0.01 eV. The first transition at that point whose mean Kane energy is 1 eV or more lies 2.51 eV higher.", "Some polarisation reaches 1 per μm at 1.09 eV, and at 1.32 eV all of them do, a spread of 0.23 eV. The first polarisation lies at 49° from a and the last at 35° from c, 85° apart. In between, the strongest absorption falls back to 0.60 per μm, at 1.26 eV.", "Up to 8 eV, the mean ε₂, smoothed by 0.1 eV, has peaks of 6.9 at 1.6 eV and 8.4 at 3.4 eV.", "Light of 589 nm lies above the direct gap, so the index there is the real part of a complex one, which we haven't tested and which can change fast with the wavelength. The mean index rises by 0.1365 from 656 to 486 nm, for an Abbe number of 14.5, which doesn't count, since the crystal absorbs at or near those wavelengths.", "Sunlight (AM1.5G) offers 45.2 mA/cm² above the band gap of 1.06 eV, of which a film 500 nm thick on a mirror, with no reflection at its front, absorbs 41.7. With only the radiative loss of a perfect absorber with that gap, a film's efficiency would be 29.4%. That is as uncertain as the absorption near the edge.", "The shift exceeds the gap that it corrects, so the strength of the absorption near the edge is uncertain. Where that absorption is strong, the index is uncertain too, even at long wavelengths. In a magnet one shift for all transitions is crude, and those within an ion's own shell, which colour many such crystals, are missing. Its magnetic order, with its orbitals, has less symmetry than the given structure, and so adds to any difference between polarisations. Domains, or warmth, would average that part out. r²SCAN misplaces the f levels of Ce, so the transitions from or to them are unreliable.", "The remaining notes are on the crystal's structure and ground state.", "A non-collinear magnetic order, of which none was calculated, is likely to be lower.", "In its magnetic order, a distortion strains the crystal by up to 0.3% and shifts atoms by up to 0.04 Å, which is averaged out in the structure that is given.", "Without a U, the gap in r²SCAN of a compound with moments on an open d shell can be several times too narrow."]}, "run_times": {"this_property": ["HSE06 single point with band energies (48 atoms, 12 k-points, bands at 6 k-points, spin-polarised): 31 min on 32 vCPUs (Intel Xeon).", "r²SCAN single point with independent-particle optics, 2 runs (48 atoms, 54 k-points, spin-polarised): 11 min (1 k-point for the optics, 232 empty bands) and 2.4 h (329 empty bands, k·p interpolation between the k-points) on 16 vCPUs.", "Together these used 58 vCPU-hours."]}}